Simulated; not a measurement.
{"formula": "NaNi2H3S2O10", "space_group": "C2/m", "property": "magnetic ordering temperature, exchange couplings and magnons", "method": {"name": "r²SCAN+U (U = 2.4 eV on Ni) fit to collinear orders' energies, with a classical Monte Carlo", "program": "The DFT code and UppASD 6.0.2", "known_error": "On oxides and fluorides with a U it was mostly too low, and came within a quarter of the measured ordering temperature for 7 of 9 in our first test but only 1 of 11 in a second, where it gave 0.1 to 2 times the measured one, and it was far too high for a ferromagnetic iodide."}, "notes": ["These values belong to the calculated collinear order, which may well not be the real one, and another order would have others.", "The couplings are from the energies of collinear orders, with the relaxed crystal held. 15 runs were made, in cells of up to 36 atoms. The k-meshes have 30 to 60 points.", "The model leaves out anisotropy, which can hold a collinear order against a small gain.", "The Curie–Weiss temperature is much rougher than an ordering temperature, and can have the wrong sign where couplings compete.", "A coupling's neighbours are the number of such pairs that an atom of its first site has, on average.", "With the same couplings, quantum spins S would have mean-field and Curie–Weiss temperatures (S + 1)/S times as large as these classical ones.", "With a U the couplings and magnons may still be too strong. Classical spins order too low, which can hide that in the temperature.", "The remaining notes are on the crystal's structure and ground state.", "In our tests on oxides of divalent Mn or Ni, the gap in r²SCAN with a U was mostly too narrow, by up to 1.8 eV.", "r²SCAN+U can choose the wrong magnetic order, or give one to a crystal that really has none."], "caution": "Some of these results are doubtful; see the notes after them.", "structure": {"cell": {"a": 8.59, "b": 6.171, "c": 7.33, "beta": 114.88}, "sites": [["Na", "2a", 0, 0, 0], ["Ni", "4f", 0.25, 0.25, 0.5], ["H", "2c", 0, 0, 0.5], ["H", "4i", 0.1904, 0, 0.7316], ["S", "4i", 0.4085, 0, 0.2078], ["O", "4i", 0.1528, 0, 0.5863], ["O", "4i", 0.2798, 0, 1.0011], ["O", "4i", 0.3138, 0, 0.3428], ["O", "8j", 0.0165, 0.3024, 0.2516]], "relaxed_in": "r²SCAN+U (U = 2.4 eV on Ni)", "starting_structure": "a calculated one from the Materials Project"}, "values": {"curie_temperature_K": null, "mean_field_temperature_K": null, "curie_weiss_temperature_K": 9.1, "model_keeps_the_order": false, "magnon_bandwidth_meV": null, "mean_spins_with_what_they_induce_μB": {"Ni": 2.0}, "chief_couplings": [{"pair": "Ni–Ni", "distance_Å": 3.09, "neighbours": 2, "J_meV": 1.25}, {"pair": "Ni–Ni", "distance_Å": 4.29, "neighbours": 2, "J_meV": 0.01}, {"pair": "Ni–Ni", "distance_Å": 5.29, "neighbours": 2, "J_meV": -0.05}, {"pair": "Ni–Ni", "distance_Å": 5.29, "neighbours": 2, "J_meV": 0.01}, {"pair": "Ni–Ni", "distance_Å": 6.17, "neighbours": 2, "J_meV": -0.04}, {"pair": "Ni–Ni", "distance_Å": 6.76, "neighbours": 2, "J_meV": -0.01}]}, "ground_state": {"method": "r²SCAN+U", "program": "dft", "energy_above_hull_meV_per_atom": 0, "magnetic_order": "ferromagnetic", "kind_of_order_is_decided_in_this_method": false}, "notes_on_the_results": {"notes": ["They are fitted to E = −Σ J e·e over pairs of unit vectors, so a positive J favours parallel spins. There are 7 couplings, out to 7.3 Å, which take in those of longer bonds. Of the couplings, 1 is too small to tell from none, and taken as none. The fit misses the energies by 0.00 meV per spin, where those energies span 2.6 meV per spin. One of the orders lies 0.08 meV per spin below the calculated order.", "All of one atom's couplings add up to: Ni +2.35 meV.", "Cooled in UppASD, the model ends in another collinear order, 0.08 meV per spin below this order. That gain is 6.3% of the cooled state's energy. In that state the Ni–Ni pairs at 4.29 Å that are parallel in this order have a mean cosine of −1.00, and the Ni–Ni pairs at 5.29 Å that are parallel in this order have a mean cosine of −1.00.", "In a classical Monte Carlo (UppASD) the cooled state orders at 2.2 K, against 9.7 K in mean field. Since that state isn't the collinear order that was calculated, neither of its temperatures is given as a value. In one direction its order has next to no stiffness, since its layers or chains are hardly coupled or since couplings cancel, and a lone layer or chain of such spins never quite orders. So the Monte Carlo's figure is only an estimate: the temperature at which the order spreads across the finite sample that was simulated, or across one of its layers. Whether and where the real crystal orders would depend on its anisotropy and on quantum fluctuations, which are left out.", "The remaining notes are on the crystal's structure and ground state.", "The magnetic order is undecided, since the lowest states are too close to rank with confidence.", "The gap depends on the order: in r²SCAN+U and on the same k-points, another state, with opposed spins and no net moment, has a gap that is 0.17 eV wider."]}, "run_times": {"this_property": ["r²SCAN+U single point, 14 runs (spin-polarised): from 6 s to 19 s (both of those: 36 atoms, 30 k-points) on 16 vCPUs, summing to 2.7 min.", "r²SCAN+U single point (18 atoms, 60 k-points, spin-polarised): 20 s on 4 vCPUs (Intel Xeon).", "UppASD, classical Heisenberg Monte Carlo temperature scan with the model's ground state (2 spins and 12 couplings per cell, supercells of some thousands of spins): 27 s on 16 vCPUs (Intel Xeon).", "Together these used 51 vCPU-minutes."]}}